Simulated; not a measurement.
{"formula": "Cu2CdGeTe2S2", "space_group": "C2", "property": "Pockels effect", "method": {"name": "r²SCAN perturbation theory for χ⁽²⁾, the Raman tensors, the Born charges and the vibrations at Γ, in a clamped cell at 0 K and at low optical frequency", "program": "The DFT code, with our own scripts for combining those by Veithen, Gonze and Ghosez's formula", "known_error": "The error of these figures isn't known, since our tests against measurement counted no such run."}, "notes": ["Copper's filled 3d levels lie too high in r²SCAN, which often makes the gap far too narrow, so the electrons' response may be several times too large.", "The values leave out spin–orbit coupling.", "The remaining notes are on the crystal's structure and ground state.", "r²SCAN puts Cu's and Ag's filled d levels too high, so such a compound's gap is typically 0.6 to 1.1 eV too narrow, and can close."], "caution": "Some of these results are doubtful; see the notes after them.", "values": {"largest_r_pm_per_V": null, "largest_n3r_pm_per_V": null, "largest_n3r_over_the_permittivity_along_the_field_pm_per_V": null}, "structure": {"cell": {"a": 12.505, "b": 5.831, "c": 5.839, "beta": 116.08}, "sites": [["Cu", "4c", 0.2502, 0, 0.3031], ["Cd", "2a", 0, 0.479, 0], ["Ge", "2b", 0, 0.0397, 0.5], ["Te", "4c", 0.142, 0.7794, 0.8721], ["S", "4c", 0.1306, 0.2427, 0.3984]], "relaxed_in": "r²SCAN", "starting_structure": "a calculated one from the Open Quantum Materials Database"}, "ground_state": {"method": "r²SCAN", "program": "dft", "energy_above_hull_meV_per_atom": 41, "magnetic_order": "none"}, "notes_on_the_results": {"notes": ["This run failed a check, so its figures are only in these notes, as calculated, and aren't given as values. In r²SCAN the least direct gap is only 0.41 eV, under our limit of 0.7 eV, below which a response of third order depends strongly on the gap, and may not be converged.", "The electrons' response keeps r²SCAN's own gap, which is about 0.4 eV on its k-mesh, though a mesh can miss the band edges. The cell is clamped, as above its acoustic resonances, so the part that a piezoelectric strain adds is left out.", "r in pm/V, with its electrons' and its ions' parts in brackets, and x along a, y along b and z normal to both: r₃₂ = +11.0 (+9.29, +1.71), r₄₃ = +10.4 (+9.68, +0.72), r₄₁ = +7.99 (+7.60, +0.40), r₅₂ = +7.34 (+6.44, +0.90), r₆₃ = +7.00 (+6.06, +0.94), r₂₂ = +6.62 (+5.13, +1.49), and the other independent entries are smaller.", "The largest coefficient for any polarisation of the light and direction of the field is 17.4 pm/V, for light polarised at θ = 43° from z and φ = 66° from x, and a field at θ = 47° from z and φ = 61° from x. The clamped permittivity along that field is 14.2.", "Of that coefficient, taken as positive, the electrons give +15.2 pm/V and the ions +2.14. The ions' largest part comes from the vibration at 312 cm⁻¹ (+0.90 pm/V, with its kinetic energy 80% on S and 19% on Ge).", "The electrons' refractive index n at low frequency is 3.244 for light polarised at θ = 30° from z and φ = 180° from x; 3.327 along b; 3.516 at θ = 60° from z and φ = 0° from x (x lies along a, and z is normal to a and b). A field E changes the refractive index n by −n³rE/2.", "The product n³r reaches 672 pm/V, for about the same light and field as r.", "The ratio of n³r to the clamped permittivity along the field reaches 47.5 pm/V, for about the same light and field as r."]}, "run_times": {"this_property": ["r²SCAN DFPT Raman tensors and χ⁽²⁾ with their ground state (8 atoms, 4×4×4 k-mesh, 7×7×7 k-mesh for the density and further k-points of its own for the field's response): 18 min on 16 vCPUs (AMD EPYC).", "r²SCAN DFPT Γ-point phonons, permittivity and Born charges with their ground state (8 atoms, 200 k-points, further k-points of its own for the field's response): 2.8 min on 16 vCPUs (AMD EPYC).", "Together these used 5.6 vCPU-hours."]}}